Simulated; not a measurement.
{"formula": "Sr2Ir3AgGa4", "space_group": "P-4m2", "property": "electric field gradients and quadrupole couplings", "method": {"name": "r²SCAN", "program": "dft", "known_error": "These runs use's own PAW data, which differ from the ground state's."}, "notes": ["The gradients are for atoms at rest. Vzz is the tensor's principal value of largest size. A coupling is the size of eQVzz/h, for the isotope's tabulated quadrupole moment Q (Stone, IAEA, INDC(NDS)-0833, 2021). A site's number counts its element's sites in the structure's order.", "Spin–orbit coupling is left out, which can move the gradients at and beside Ir. In our tests it moved some heavy elements' by next to nothing, and Bi's in Bi₂Se₃ by over half."], "caution": "Some of these results are doubtful; see the notes after them.", "structure": {"cell": {"a": 4.36, "c": 10.276}, "sites": [["Sr", "2g", 0, 0.5, 0.2523], ["Ir", "1a", 0, 0, 0], ["Ir", "2g", 0, 0.5, 0.626], ["Ag", "1b", 0.5, 0.5, 0], ["Ga", "1c", 0.5, 0.5, 0.5], ["Ga", "1d", 0, 0, 0.5], ["Ga", "2g", 0, 0.5, 0.869]], "relaxed_in": "r²SCAN", "starting_structure": "a calculated one from the Alexandria database"}, "values": {"sites": {"Sr": {"Vzz_1e21_V_per_m2": -2.34, "asymmetry": 0.8, "isotope": "87Sr", "quadrupole_coupling_size_MHz": 17.2, "highest_NQR_line_MHz": 2.71}, "Ir1": {"Vzz_1e21_V_per_m2": 4.95, "asymmetry": 0.0, "Vzz_axis": "along c", "isotope": "191Ir", "quadrupole_coupling_size_MHz": 97.6, "highest_NQR_line_MHz": 48.8}, "Ir2": {"Vzz_1e21_V_per_m2": -10.0, "asymmetry": 0.0, "Vzz_axis": "along c (towards a neighbouring Ga)", "isotope": "191Ir", "quadrupole_coupling_size_MHz": 198, "highest_NQR_line_MHz": 99.0}, "Ag": {"Vzz_1e21_V_per_m2": 13.5, "asymmetry": 0.0}, "Ga1": {"Vzz_1e21_V_per_m2": 0.22, "asymmetry": 0.0, "isotope": "69Ga", "quadrupole_coupling_size_MHz": 0.899, "highest_NQR_line_MHz": 0.45}, "Ga2": {"Vzz_1e21_V_per_m2": -0.39, "asymmetry": 0.0, "isotope": "69Ga", "quadrupole_coupling_size_MHz": 1.59, "highest_NQR_line_MHz": 0.796}, "Ga3": {"Vzz_1e21_V_per_m2": 7.3, "asymmetry": 0.54, "isotope": "69Ga", "quadrupole_coupling_size_MHz": 30.2, "highest_NQR_line_MHz": 15.8}}}, "ground_state": {"method": "r²SCAN", "program": "dft", "energy_above_hull_meV_per_atom": 58, "magnetic_order": "none"}, "notes_on_the_results": {"notes": ["By Löwdin's projections in the DFT code, Ir1's d orbitals hold 8.18 electrons, and dxy + dx²−y² − (dxz + dyz)/2 − dz² is −0.17, with z along the axis of Vzz; Ir2's d orbitals hold 8.21 electrons, and dxy + dx²−y² − (dxz + dyz)/2 − dz² is +0.04, with z along the axis of Vzz. These counts move charge from anions to cations, so they compare only between sites with like neighbours, and to about 0.03 electron. A positive imbalance makes Vzz more positive, but uneven p orbitals, which aren't counted, often outweigh it.", "The gradient at Ir1 and Ir2 is less sure than the known error says.", "At Sr, Ag, Ga1, Ga2 and Ga3, a coarser mesh of k-points may change the gradient by up to a quarter, or by 0.04 × 10²¹ V/m² where it is small.", "Where the asymmetry is near 1, Vzz's sign and axis say little."]}, "run_times": {"this_property": ["r²SCAN single point with electric field gradients (10 atoms, 2,028 k-points): 87 s on 4 vCPUs (Intel Xeon).", "r²SCAN single point with electric field gradients on a coarser k-mesh as a check (10 atoms, 968 k-points): 61 s on 4 vCPUs (Intel Xeon).", "r²SCAN single point (10 atoms, 432 k-points): 44 s on 4 vCPUs (AMD EPYC).", "Together these used 13 vCPU-minutes."]}}